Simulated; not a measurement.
{"formula": "CaYbAsCl", "space_group": "R3m", "property": "relaxed structure and formation energy", "method": {"name": "r²SCAN+rVV10", "program": "our DFT code", "known_error": "On compounds with a large volume per atom in our tests, it missed measured formation enthalpies by 0.06 eV per atom and volumes by 1.7% on average. Its competing phases and elements may have used any of our builds. Put on one zero, their energies agreed within 0.13 meV per atom in nine of ten, but about one magnetic run in fifty ended in another state."}, "notes": ["A learned potential took the relaxation's first steps, and DFT finished it. No distortion of lower symmetry was looked for, except any that an order of spins or orbitals brings, so the crystal may be unstable against one.", "The values with spin–orbit coupling rest on a further run, with no atom moved. All the others leave it out. In our tests on six compounds, our DFT code and VASP differed by 0.01 eV per atom on average in the coupling's effect on the formation energy.", "The hull is built from a list of measured and predicted phases of these elements, in the same method. Most of those were relaxed by a learned potential and then loosely by DFT, which in a few left the potential's cell as it was.", "The formation energy is relative to fcc Ca, fcc Yb, grey As and Cl₂ molecules.", "Our list of phases has no other structure of this formula, so none was compared.", "r²SCAN binds trivalent Yb too weakly, by about 0.6 eV for each Yb atom beyond its usual error, and divalent YbCl₂ by 0.4, in our tests against measurement."], "caution": "Some of these results are doubtful; see the notes after them.", "structure": {"cell": {"a": 4.193, "c": 19.752}, "sites": [["Ca", "3a", 0, 0, 0], ["Yb", "3a", 0, 0, 0.4849], ["As", "3a", 0, 0, 0.744], ["Cl", "3a", 0, 0, 0.2413]], "relaxed_in": "r²SCAN+rVV10", "before_relaxation": {"source": "a calculated one from the Open Quantum Materials Database", "space_group": "R3m", "cell": {"a": 4.257, "c": 20.284}, "sites": [["Ca", "3a", 0, 0, 0], ["Yb", "3a", 0, 0, 0.4806], ["As", "3a", 0, 0, 0.7399], ["Cl", "3a", 0, 0, 0.2373]]}}, "values": {"formation_energy_eV_per_atom": -1.917, "energy_above_hull_meV_per_atom": 57, "cohesive_energy_eV_per_atom": 4.12, "band_gap_eV": 0.0, "states_at_fermi_level_per_eV_per_atom": 0.38, "unenhanced_sommerfeld_coefficient_mJ_per_K2_per_mol_of_atoms": 0.89, "density_g_per_cm3": 5.36, "volume_Å3_per_atom": 25.06, "magnetic_order": "none", "formation_energy_with_spin_orbit_eV_per_atom": -1.904, "band_gap_with_spin_orbit_eV": 0.0, "states_at_fermi_level_with_spin_orbit_per_eV_per_atom": 0.98, "dimensions_of_bonding": 3, "is_polar": true, "nearest_neighbours_Å": {"Yb–As": 2.83, "Ca–As": 2.86, "Yb–Cl": 3.0}, "neighbours": {"Ca": "3 As at 2.86 Å and 3 Cl at 3.03 Å [CaAs₃Cl₃ octahedron, angles 88 to 94°]", "Yb": "3 As at 2.83 Å and 3 Cl at 3.00 Å [YbAs₃Cl₃ octahedron, angles 88 to 96°]", "As": "3 Yb at 2.83 Å and 3 Ca at 2.86 Å", "Cl": "3 Yb at 3.00 Å and 3 Ca at 3.03 Å"}, "shortest_distances_of_other_pairs_Å": {"Ca–Yb": 3.85}, "lowest_mixture_of_other_formulas": [{"formula": "Ca3AsCl3", "space_group": "Pm-3m", "share_of_atoms": 0.583, "formation_energy_eV_per_atom": -2.357, "structure_is_from": "the Materials Project"}, {"formula": "Yb4As3", "space_group": "I-43d", "share_of_atoms": 0.389, "formation_energy_eV_per_atom": -1.538, "structure_is_from": "the Materials Project"}, {"formula": "Yb", "space_group": "Im-3m", "share_of_atoms": 0.028, "formation_energy_eV_per_atom": -0.03, "lies_below_the_elements_reference": true, "structure_is_from": "the Materials Project"}], "energy_above_that_mixture_meV_per_atom": 57}, "notes_on_the_results": {"notes": ["The states at the Fermi level are averaged over about 0.1 eV. Its bands overlap so little that this average may be what gives it most of them, so they and the Sommerfeld coefficient are only rough.", "Through its 3 As and 3 Cl, Ca shares edges with 6 Ca and 6 Yb, and corners with 6 Yb. Through its 3 As and 3 Cl, Yb shares edges with 6 Ca and 6 Yb, and corners with 6 Ca.", "No moments survive from a start with parallel spins.", "It has no gap, as the valence and conduction bands overlap, by at least 0.05 eV. r²SCAN puts ytterbium's filled 4f states too high, which often closes a gap. In that functional the crystal's electrons nearly fill whole bands, so the real one may well be a semiconductor.", "Spin–orbit coupling's change in the states at the Fermi level is so large that it may come from a sharp peak in the density of states, and is then unreliable."]}, "run_times": {"relaxation_and_ground_state": ["The learned potential PET-MAD, first guess at the structure, which DFT may not use (4 atoms): 21 s on 4 vCPUs (Intel Xeon).", "Our DFT code, r²SCAN+rVV10 single point, 2 runs (4 atoms): 15 s (108 k-points, spin-polarised) and 15 s (338 k-points, light settings) on 4 vCPUs (Intel Xeon).", "Our DFT code, r²SCAN+rVV10 relaxation (4 atoms, 392 k-points, 6 steps): 20 s on 4 vCPUs (Intel Xeon).", "Our DFT code, r²SCAN+rVV10 relaxation (4 atoms, 2,048 k-points, 3 steps): 15 s on 16 vCPUs (Intel Xeon).", "Our DFT code, r²SCAN+rVV10 single point (4 atoms, 338 k-points, spin-polarised, light settings): 41 s on 4 vCPUs (Intel Xeon).", "Our DFT code, r²SCAN+rVV10 single point with band energies (4 atoms, 500 k-points, bands at 213 k-points): 27 s on 4 vCPUs (Intel Xeon).", "Our DFT code, r²SCAN+rVV10 single point with density of states (4 atoms, 1,372 k-points): 73 s on 4 vCPUs (Intel Xeon).", "Our DFT code, r²SCAN+rVV10+SOC single point with density of states (4 atoms, 1,372 k-points): 25 s on 16 vCPUs (Intel Xeon).", "Together these used 25 vCPU-minutes."]}}